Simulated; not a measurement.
{"formula": "InGa7Sb8", "space_group": "F-43m", "property": "shifts of the vibrations at Γ with pressure", "method": {"name": "harmonic modes at Γ, from force constants by displacements in r²SCAN+rVV10, in cells with 1% less and more volume, with the shape and atoms relaxed", "program": "The DFT code, with our own scripts for the modes and their slopes", "known_error": "In our tests on 14 insulators without moments, half of 62 measured slopes, all under 10 cm⁻¹ per GPa, were met within 0.4, and nine in ten within 1.1."}, "notes": ["A Grüneisen parameter is −d ln ν/d ln V, and a slope is that times the frequency over the bulk modulus, both at zero pressure and 0 K.", "Under 50 cm⁻¹ neither a Grüneisen parameter nor a slope counts as a value, since a small error in the forces can change them much.", "In our tests, two codes' Grüneisen parameters differed by up to 0.15 for lines above 170 cm⁻¹, and mostly by up to 0.4 for those from 90 to 150, and none under 90 was compared. For a line near 90 cm⁻¹ that pressure softens fast, they were −5.9 and −4.4.", "Polar modes are taken at their transverse frequencies.", "The values leave out spin–orbit coupling.", "The remaining notes are on the crystal's structure and ground state.", "With spin–orbit coupling a gap in r²SCAN+rVV10 is usually too narrow, so it needn't be nearer the real one than the gap without."], "caution": "The crystal's structure or ground state is in some doubt; see the notes after the results.", "structure": {"cell": {"a": 12.317}, "sites": [["In", "4a", 0, 0, 0], ["Ga", "4b", 0.5, 0.5, 0.5], ["Ga", "24g", 0.0002, 0.25, 0.25], ["Sb", "16e", 0.375, 0.375, 0.375], ["Sb", "16e", 0.8707, 0.8707, 0.8707]], "relaxed_in": "r²SCAN+rVV10", "starting_structure": "an ordered model of a disordered alloy, made by putting other elements into a structure from the Materials Project or the Crystallography Open Database and relaxing it with the learned potential PET-OMat"}, "values": {"highest_mode_slope_cm-1_per_GPa": 5.1, "highest_mode_gruneisen_parameter": 1.25, "least_gruneisen_parameter_of_modes_from_50_cm-1": -1.8, "modes": [{"frequency_cm-1": 39, "symmetry": "T2", "allowed_in": "Raman and infrared", "gruneisen_parameter": null, "slope_cm-1_per_GPa": null, "kinetic_energy_and_motion": "Sb 53%, In 31%, Ga 16%"}, {"frequency_cm-1": 43, "symmetry": "T1", "allowed_in": "neither Raman nor infrared", "gruneisen_parameter": null, "slope_cm-1_per_GPa": null, "kinetic_energy_and_motion": "Sb 62%, Ga 38%"}, {"frequency_cm-1": 43, "symmetry": "E", "allowed_in": "Raman", "gruneisen_parameter": null, "slope_cm-1_per_GPa": null, "kinetic_energy_and_motion": "Sb 63%, Ga 37%"}, {"frequency_cm-1": 54, "symmetry": "T2", "allowed_in": "Raman and infrared", "gruneisen_parameter": -1.6, "slope_cm-1_per_GPa": -1.6, "kinetic_energy_and_motion": "Sb 58%, Ga 39%"}, {"frequency_cm-1": 56, "symmetry": "T1", "allowed_in": "neither Raman nor infrared", "gruneisen_parameter": -1.8, "slope_cm-1_per_GPa": -1.8, "kinetic_energy_and_motion": "Sb 58%, Ga 42%"}, {"frequency_cm-1": 152, "symmetry": "T2", "allowed_in": "Raman and infrared", "gruneisen_parameter": 0.8, "slope_cm-1_per_GPa": 2.3, "kinetic_energy_and_motion": "Sb 88%"}, {"frequency_cm-1": 155, "symmetry": "A1", "allowed_in": "Raman", "gruneisen_parameter": 1.0, "slope_cm-1_per_GPa": 2.9, "kinetic_energy_and_motion": "Sb 95%"}, {"frequency_cm-1": 157, "symmetry": "E", "allowed_in": "Raman", "gruneisen_parameter": 1.3, "slope_cm-1_per_GPa": 3.7, "kinetic_energy_and_motion": "Sb 100%"}, {"frequency_cm-1": 165, "symmetry": "A1", "allowed_in": "Raman", "gruneisen_parameter": 1.0, "slope_cm-1_per_GPa": 3.2, "kinetic_energy_and_motion": "Sb 95%"}, {"frequency_cm-1": 188, "symmetry": "T2", "allowed_in": "Raman and infrared", "gruneisen_parameter": 1.34, "slope_cm-1_per_GPa": 4.7, "kinetic_energy_and_motion": "In 45%, Ga 28%, Sb 27%; stretches In–Sb"}, {"frequency_cm-1": 199, "symmetry": "T2", "allowed_in": "Raman and infrared", "gruneisen_parameter": 1.34, "slope_cm-1_per_GPa": 4.9, "kinetic_energy_and_motion": "Ga 79%, Sb 15%; stretches Ga–Sb"}, {"frequency_cm-1": 201, "symmetry": "A1", "allowed_in": "Raman", "gruneisen_parameter": 1.45, "slope_cm-1_per_GPa": 5.4, "kinetic_energy_and_motion": "Ga 90%; stretches Ga–Sb"}, {"frequency_cm-1": 202, "symmetry": "T1", "allowed_in": "neither Raman nor infrared", "gruneisen_parameter": 1.76, "slope_cm-1_per_GPa": 6.6, "kinetic_energy_and_motion": "Ga 58%, Sb 42%; stretches Ga–Sb"}, {"frequency_cm-1": 207, "symmetry": "T2", "allowed_in": "Raman and infrared", "gruneisen_parameter": 1.57, "slope_cm-1_per_GPa": 6.0, "kinetic_energy_and_motion": "Ga 68%, Sb 31%; stretches Ga–Sb"}, {"frequency_cm-1": 211, "symmetry": "T2", "allowed_in": "Raman and infrared", "gruneisen_parameter": 1.28, "slope_cm-1_per_GPa": 5.0, "kinetic_energy_and_motion": "Ga 67%, Sb 30%; stretches Ga–Sb"}, {"frequency_cm-1": 215, "symmetry": "T1", "allowed_in": "neither Raman nor infrared", "gruneisen_parameter": 1.45, "slope_cm-1_per_GPa": 5.7, "kinetic_energy_and_motion": "Ga 61%, Sb 39%; stretches Ga–Sb"}, {"frequency_cm-1": 217, "symmetry": "E", "allowed_in": "Raman", "gruneisen_parameter": 1.52, "slope_cm-1_per_GPa": 6.0, "kinetic_energy_and_motion": "Ga 63%, Sb 37%; stretches Ga–Sb"}, {"frequency_cm-1": 221, "symmetry": "T2", "allowed_in": "Raman and infrared", "gruneisen_parameter": 1.25, "slope_cm-1_per_GPa": 5.1, "kinetic_energy_and_motion": "Ga 64%, Sb 36%; stretches Ga–Sb"}], "bulk_modulus_GPa": 54}, "ground_state": {"method": "r²SCAN+rVV10", "program": "dft", "energy_above_hull_meV_per_atom": 10, "magnetic_order": "none"}, "notes_on_the_results": {"notes": ["A separate calculation of its harmonic spectrum, by frozen waves, found no imaginary mode at its own wavevectors.", "The remaining notes are on the crystal's structure and ground state.", "In r²SCAN+rVV10, a gap as narrow as this crystal's is often half the real one, or less."]}, "run_times": {"this_property": ["r²SCAN+rVV10 relaxation in a fixed cell, 3 runs (16 atoms, 5×5×5 k-mesh): from 11 s (1 step) to 17 s (3 steps) on 16 vCPUs (AMD EPYC), summing to 42 s.", "r²SCAN+rVV10 finite-difference Γ-point phonons with their ground state, 4 runs (16 atoms): from 2.6 min (5×5×5 k-mesh) to 6.3 min (7×7×7 k-mesh) on 16 vCPUs (AMD EPYC), summing to 21 min.", "Together these used 5.8 vCPU-hours."]}}